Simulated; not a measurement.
{"formula": "KCuHfS3", "space_group": "Cmcm", "property": "elastic stiffness", "method": {"name": "r²SCAN, from the stresses under strains of about 1% with the atoms relaxed, at 0 K", "program": "dft", "known_error": "In our tests of r²SCAN on semiconductors and insulators without moments, the bulk modulus was typically 6% from the measured one (167 crystals), and the shear modulus 4%, mostly too high (57)."}, "notes": ["The constants are the independent ones, in Voigt's notation, with x along a and y in the plane of a and b.", "The first three moduli are a polycrystal's, as Hill's means of Reuss's and Voigt's bounds, and they give the sound speeds and the Debye temperature. The hydrostatic bulk modulus is a single crystal's, in the limit of zero pressure. The minimum conductivity is Cahill's estimate of what vibrations alone would carry in the same solid fully disordered, at high temperature, and isn't the crystal's.", "An elastically stable crystal can still have unstable vibrations.", "The values leave out spin–orbit coupling.", "The remaining notes are on the crystal's structure and ground state.", "r²SCAN puts Cu's and Ag's filled d levels too high, so such a compound's gap is typically 0.6 to 1.1 eV too narrow, and can close."], "caution": "Some of these results are doubtful; see the notes after them.", "values": {"bulk_modulus_GPa": 45.3, "shear_modulus_GPa": 29.1, "young_modulus_GPa": 71.9, "poisson_ratio": 0.24, "elastically_stable": true, "elastic_constants_GPa": {"C11": 131, "C12": 19.5, "C13": 18.2, "C22": 53.0, "C23": 17.3, "C33": 156, "C44": 12.6, "C55": 37.2, "C66": 23.6}, "density_g_per_cm3": 4.9, "hydrostatic_bulk_modulus_GPa": 40.6, "bulk_modulus_bounds_GPa": [40.6, 49.9], "shear_modulus_bounds_GPa": [24.6, 33.6], "universal_anisotropy_index": 2.1, "bulk_over_shear_modulus": 1.56, "young_moduli_along_x_y_z_GPa": [122, 48.7, 149], "linear_compressibilities_along_x_y_z_per_TPa": [4.73, 15.8, 4.11], "longitudinal_sound_speed_km_per_s": 4.14, "transverse_sound_speed_km_per_s": 2.44, "mean_sound_speed_km_per_s": 2.7, "debye_temperature_K": 290, "minimum_lattice_thermal_conductivity_W_per_m_K": 0.65}, "structure": {"cell": {"a": 3.724, "b": 14.103, "c": 9.748}, "sites": [["K", "4c", 0, 0.2556, 0.25], ["Cu", "4c", 0, 0.5358, 0.25], ["Hf", "4a", 0, 0, 0], ["S", "4c", 0, 0.9378, 0.25], ["S", "8f", 0, 0.3794, 0.5517]], "relaxed_in": "r²SCAN", "starting_structure": "a calculated one from the Materials Project"}, "ground_state": {"method": "r²SCAN", "program": "dft", "energy_above_hull_meV_per_atom": 0, "magnetic_order": "none"}, "notes_on_the_results": {"notes": ["The crystal is so anisotropic that its polycrystal's shear modulus, and what follows from that, is only a rough guide."]}, "run_times": {"this_property": ["r²SCAN relaxation in a fixed cell for the elastic constants, 2 runs (12 atoms, 240 k-points, 4 steps): 25 to 31 s each on 16 vCPUs (AMD EPYC).", "r²SCAN relaxation in a fixed cell for the elastic constants, 5 runs (12 atoms, 240 k-points): from 46 s (4 steps) to 1.8 min (5 steps) on 4 vCPUs (Intel Xeon), summing to 5.8 min.", "Together these used 38 vCPU-minutes."]}}